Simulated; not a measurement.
{"formula": "BaGa2GeO6", "space_group": "C2/c", "property": "large polarons", "method": {"name": "r²SCAN, by Fröhlich's model and Feynman's solution of it, from the band masses, the Born charges and the vibrations at Γ", "program": "dft", "known_error": "In our tests on six simple semiconductors and halides, the electrons' coupling lay within 20% of the value that follows from measurements in five (listed by Devreese, arXiv:cond-mat/0004497) and was half of it in CuCl (whose measured phonon we took from memory), and holes, edges of d or f bands and compounds of Pb, Bi or Po weren't tested."}, "notes": ["Masses are in electron masses, at the polar phonons' energy from each band edge, and α is the Fröhlich coupling. The model leaves out short-range forces, which can trap a carrier whatever its α.", "Here k is in the reciprocal vectors of the cell that is given.", "The remaining notes are on the crystal's structure and ground state.", "The gap in r²SCAN is typically 20 to 30% too narrow, by our tests."], "caution": "Some of these results are doubtful; see the notes after them.", "values": {"electron_frohlich_coupling": null, "electron_polaron_binding_meV": null, "electron_polaron_mass_m_e": null, "hole_frohlich_coupling": null, "hole_polaron_binding_meV": null, "hole_polaron_mass_m_e": null, "mean_longitudinal_polar_phonon_meV": null}, "structure": {"cell": {"a": 11.437, "b": 9.546, "c": 6.595, "beta": 122.06}, "sites": [["Ba", "4e", 0, 0.1972, 0.25], ["Ga", "8f", 0.2046, 0.4414, 0.1339], ["Ge", "4e", 0, 0.8153, 0.25], ["O", "8f", 0.104, 0.0813, 0.6888], ["O", "8f", 0.1092, 0.2759, 0.0106], ["O", "8f", 0.1722, 0.445, 0.3846]], "relaxed_in": "r²SCAN", "starting_structure": "a calculated one from the Alexandria database"}, "ground_state": {"method": "r²SCAN", "program": "dft", "energy_above_hull_meV_per_atom": 102, "magnetic_order": "none"}, "notes_on_the_results": {"notes": ["A vibration at Γ is imaginary, at 29i cm⁻¹, so the crystal would distort. That vibration's kinetic energy is 63% Ba and 25% O.", "ε∞ is 3.17. What follows is for the undistorted crystal, and leaves out any vibration that stays imaginary with the long wave's own field. By the others, 1/ε∞ − 1/ε₀, as a mean over directions, is 0.206. The longitudinal polar modes that screen most lie between 12 and 110 meV. One mean stands for them only roughly. Of all this, only ε∞ counts as a value.", "Electrons, at Γ: the conductivity mass is 0.38, and α uses ⟨√m⟩² = 0.38. Summed over the polar modes, α is 2.38, and with a mean phonon of 46 meV the length √(ħ/2mω) is 14.8 Å. The polaron is bound by 112 meV, and its mass is 0.60. None of these numbers for the electrons counts as a value, since the crystal would distort.", "Holes, at the zone-boundary point k = (1, 0, 0): the conductivity mass is 3.1, and α uses ⟨√m⟩² = 3.7. Summed over the polar modes, α is 7.37, and with a mean phonon of 46 meV the length √(ħ/2mω) is 4.7 Å. The polaron is bound by 400 meV, and its mass is 210. With the band's anisotropy, the coupling is taken to add to the polaron's mass as α = 9.16 would in a round band. By direction and band, the masses run from about 1.6 to 11 or more, so one mass stands for them only roughly. The polaron's binding and mass are unsure, since so strongly coupled a carrier may well trap itself and hop, which a large polaron's model doesn't describe. None of these numbers for the holes counts as a value, since the crystal would distort."]}, "run_times": {"this_property": ["r²SCAN DFPT Γ-point phonons, permittivity and Born charges with their ground state (20 atoms, 32 k-points, further k-points of its own for the field's response): 55 s on 16 vCPUs (Intel Xeon).", "r²SCAN single point with band energies, 2 runs (20 atoms, 32 k-points, bands at 105 k-points): 15 to 19 s each on 16 vCPUs (Intel Xeon).", "Together these used 24 vCPU-minutes."]}}